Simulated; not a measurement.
{"formula": "BP", "space_group": "F-43m", "property": "sound speeds, the Debye temperature, and rough estimates of the thermal conductivity", "method": {"name": "Christoffel's equation for sound, starting from the crystal as relaxed in vdW-DF-cx", "program": "VASP 6.6.1", "run_in": "vdW-DF-cx", "by_quantity": ["Debye temperature, longitudinal speed of sound, transverse speed of sound: vdW-DF-cx, from the elastic constants"], "in_general": "The elastic constants, from strained cells in the ground state's own method, give the speeds and the Debye temperature. Cahill's model gives the conductivity of a glass, and Slack's formula a rough one for the crystal, with no scattering calculated and the anharmonicity guessed from Poisson's ratio. In our test on 51 measured crystals, with r²SCAN's elastic constants, Slack's was typically off by a factor of 2.6, either way. The ground state's own program gives the stresses. Our own scripts fit the elastic constants to them, and apply the published formulas."}, "values": {"longitudinal_sound_speed_of_a_polycrystal_in_km/s": 11.3, "shear_sound_speed_of_a_polycrystal_in_km/s": 7.36, "Debye_mean_of_the_sound_speeds_in_km/s": 8.05, "highest_sound_speed_in_any_direction_in_km/s": 11.77, "lowest_sound_speed_in_any_direction_in_km/s": 6.63, "acoustic_impedance_of_a_polycrystal_in_MRayl": 33.5, "Debye_temperature_from_the_elastic_constants_in_K": 1055, "least_lattice_thermal_conductivity_at_300_K_by_Cahill's_model_in_W/(m_K)": 1.64, "lattice_thermal_conductivity_at_300_K_by_Slack's_formula_in_W/(m_K)": 354.1}, "structure": {"cell": {"a": 4.539}, "sites": [["B", "4a", 0, 0, 0], ["P", "4c", 0.25, 0.25, 0.25]], "relaxed_in": "vdW-DF-cx", "starting_structure": "a measured one from the Crystallography Open Database"}, "notes_on_the_results": {"notes": ["Sound, from the elastic constants by VASP's vdW-DF-cx: in a polycrystal 11.30 km/s lengthwise and 7.36 in shear, from a bulk modulus of 165 GPa, a shear modulus of 161 GPa and a density of 2.97 g/cm³. Its acoustic impedance is 33.5 MRayl.", "The three waves' speeds in km/s are 10.68, 7.89 and 7.89 along a. Over all directions they range from 6.63 to 11.77.", "Debye temperature: 1055 K, from a mean speed of 8.05 km/s, which is over the single crystal's directions and weights the slowest waves most.", "Cahill's model gives 1.64 W/(m K) at 300 K for the conductivity that its lattice would have as a glass, which is roughly the least that it could have.", "Slack's formula gives 350 W/(m K) at 300 K, for 2 atoms in the primitive cell and a Grüneisen parameter of 1.06, which is only guessed from Poisson's ratio, 0.13. No scattering of phonons was calculated."]}, "run_times": {"this_calculation": ["The learned potential PET-OMat, finite-difference Hessian to precondition DFT's relaxation, 2 runs (2 atoms): 8 s each on 4 vCPUs (AMD EPYC).", "VASP, vdW-DF-cx relaxation in a fixed cell for the elastic constants, 2 runs (2 atoms, 9×9×9 k-mesh, 2 steps): 14 to 39 s each on 16 vCPUs (AMD EPYC).", "Together these used 15 vCPU-minutes."]}}